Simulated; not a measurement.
{"formula": "Zn7Sb2O12", "space_group": "C2/c", "property": "relaxed structure and formation energy", "method": {"name": "r²SCAN", "program": "dft", "known_error": "On oxides and halides in our tests, it missed measured formation enthalpies by 0.07 eV per atom and volumes by 1% on average. Its competing phases and elements may have used any of our builds. Put on one zero, their energies agreed within 0.13 meV per atom in nine of ten, but about one magnetic run in fifty ended in another state."}, "notes": ["A learned potential took the relaxation's first steps, and DFT finished it. No distortion of lower symmetry was looked for, except any that an order of spins or orbitals brings, so the crystal may be unstable against one.", "The values with spin–orbit coupling rest on a further run, with no atom moved. All the others leave it out.", "The hull is built from a list of measured and predicted phases of these elements, in the same method. Most of those were relaxed by a learned potential and then loosely by DFT, which in a few left the potential's cell as it was.", "A label such as Zn1 counts that element's sites, in the structure's order.", "The formation energy is relative to hcp Zn, rhombohedral Sb and O₂ molecules.", "The relaxed crystal is itself among the listed phases, one from the Materials Project.", "The gap of an oxide of Zn, Cd, In or tetravalent Sn in r²SCAN is often half the real one."], "values": {"formation_energy_eV_per_atom": -1.613, "energy_above_hull_meV_per_atom": 17, "cohesive_energy_eV_per_atom": 3.97, "band_gap_eV": 1.36, "gap_is_direct": true, "least_direct_gap_eV": 1.36, "density_g_per_cm3": 6.23, "volume_Å3_per_atom": 11.34, "magnetic_order": "none", "formation_energy_with_spin_orbit_eV_per_atom": -1.609, "band_gap_with_spin_orbit_eV": 1.37, "least_direct_gap_with_spin_orbit_eV": 1.37, "dimensions_of_bonding": 3, "is_polar": false, "nearest_neighbours_Å": {"Zn–O": 1.92, "Sb–O": 1.96}, "neighbours": {"Zn1, Zn2 and Zn4": "6 O at 1.99 to 2.24 Å [ZnO₆ octahedron, uneven bonds, angles 79 to 102°]", "Zn3": "4 O at 1.98 Å [ZnO₄ tetrahedron, angles 104 to 116°]", "Zn5": "4 O at 1.92 to 2.11 Å [ZnO₄ tetrahedron, angles 104 to 114°]", "Sb": "6 O at 1.96 to 2.07 Å [SbO₆ octahedron, angles 80 to 94°]", "O1": "4 Zn at 1.92 to 2.02 Å", "O2": "2 Sb at 2.06 and 2.07 Å and 2 Zn at 2.11 and 2.24 Å", "O3, O4, O5 and O6": "1 Sb at 1.96 to 1.98 Å and 3 Zn at 1.98 to 2.21 Å"}, "shortest_distances_of_other_pairs_Å": {"Zn–Zn": 2.91, "Zn–Sb": 3.01, "Sb–Sb": 3.17}, "lowest_mixture_of_other_formulas": [{"formula": "ZnO", "space_group": "P6_3mc", "share_of_atoms": 0.571, "formation_energy_eV_per_atom": -1.636, "structure_is_from": "the Materials Project"}, {"formula": "ZnSb2O6", "space_group": "P4_2/mnm", "share_of_atoms": 0.429, "formation_energy_eV_per_atom": -1.604, "structure_is_from": "the Materials Project"}], "energy_above_that_mixture_meV_per_atom": 9}, "measured": ["Measured on Zn7Sb2O12 (Cmme): volume 11.40 Å³/atom (293 K, diffraction)."], "structure": {"cell": {"a": 8.597, "b": 8.646, "c": 13.388, "beta": 106.89}, "sites": [["Zn", "4a", 0, 0, 0], ["Zn", "4c", 0.25, 0.25, 0], ["Zn", "4e", 0, 0.8556, 0.25], ["Zn", "8f", 0.0758, 0.2365, 0.1612], ["Zn", "8f", 0.155, 0.3562, 0.5769], ["Sb", "8f", 0.1717, 0.4934, 0.3355], ["O", "8f", 0.0183, 0.2301, 0.006], ["O", "8f", 0.073, 0.4946, 0.1754], ["O", "8f", 0.1027, -0.0031, 0.1714], ["O", "8f", 0.1586, 0.265, 0.3273], ["O", "8f", 0.1747, 0.2783, 0.8352], ["O", "8f", 0.2404, 0.4971, 0.4889]], "relaxed_in": "r²SCAN", "before_relaxation": {"source": "a calculated one from the Materials Project", "space_group": "C2/c", "cell": {"a": 8.735, "b": 8.734, "c": 13.68, "beta": 107.03}, "sites": [["Zn", "4a", 0, 0, 0], ["Zn", "4c", 0.25, 0.25, 0], ["Zn", "4e", 0, 0.8601, 0.25], ["Zn", "8f", 0.0756, 0.2421, 0.1597], ["Zn", "8f", 0.1574, 0.3561, 0.576], ["Sb", "8f", 0.1725, 0.4971, 0.3353], ["O", "8f", 0.0177, 0.2313, 0.0056], ["O", "8f", 0.073, 0.4981, 0.1761], ["O", "8f", 0.1029, 0.0003, 0.1707], ["O", "8f", 0.1583, 0.2672, 0.3268], ["O", "8f", 0.1745, 0.2743, 0.8357], ["O", "8f", 0.2411, 0.4984, 0.4878]]}}, "notes_on_the_results": {"notes": ["Through their 6 O, Zn1 and Zn2 each share edges with 4 Zn and 2 Sb, and corners with 6 Zn (Zn–O–Zn 117 to 126°). Through their 4 O, Zn3 and Zn5 each share corners with 8 Zn (Zn–O–Zn 117 to 126°) and 4 Sb. Through its 6 O, Zn4 shares edges with 3 Zn and 3 Sb, and corners with 6 Zn (Zn–O–Zn 120 to 126°). Through its 6 O, Sb shares edges with 5 Zn and 1 Sb, and corners with 6 Zn.", "The crystal lies 17 meV per atom above another structure of this formula, in space group Cmme. That structure has a formation energy of −1.631 eV per atom and 11.4 Å³ per atom, and is listed with 84 atoms in its primitive cell. On its own mesh of k-points, that structure's gap is 2.0 eV in r²SCAN. The Materials Project or the COD lists a sample in that space group.", "No moments survive from a start with parallel spins.", "The band gap is direct, at Γ."]}, "run_times": {"relaxation_and_ground_state": ["The learned potential PET-MAD, first guess at the structure, which DFT may not use (42 atoms): 14 s on 4 vCPUs (AMD EPYC).", "r²SCAN single point, 2 runs (42 atoms): 15 s (18 k-points) and 2.5 min (24 k-points, spin-polarised) on 4 vCPUs (AMD EPYC).", "r²SCAN single point (42 atoms, 96 k-points): 12 s on 16 vCPUs (AMD EPYC).", "r²SCAN relaxation (42 atoms, 24 k-points, 4 steps): 14 s on 16 vCPUs (AMD EPYC).", "r²SCAN single point with band energies, 3 runs (42 atoms, 24 k-points): from 13 s (bands at 15 k-points) to 15 s (bands at 11 k-points) on 16 vCPUs, summing to 42 s.", "r²SCAN+SOC single point with band energies (42 atoms, 18 k-points, bands at 11 k-points): 27 s on 16 vCPUs (AMD EPYC).", "Together these used 37 vCPU-minutes."]}}